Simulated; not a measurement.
{"formula": "LaCF", "space_group": "C2/m", "property": "band gap", "method": {"name": "HSE06, without phonons or spin–orbit coupling", "program": "dft", "known_error": "In our tests HSE06 closed several narrow gaps, of up to 0.3 eV, and an optical one of 0.75 eV. A zero can also be false where the real crystal has a lower symmetry."}, "notes": ["The calculation keeps the crystal's symmetry, so it could miss a gap that needs orbitals or charges to order, or atoms to pair."], "structure": {"cell": {"a": 7.171, "b": 4.001, "c": 6.983, "beta": 96.69}, "sites": [["La", "4i", 0.1508, 0, 0.2327], ["C", "4i", 0.4299, 0, 0.0545], ["F", "4i", 0.1823, 0, 0.6037]], "relaxed_in": "r²SCAN", "starting_structure": "a calculated one from the Open Quantum Materials Database"}, "values": {"band_gap_eV": 0.0}, "ground_state": {"method": "r²SCAN", "program": "dft", "energy_above_hull_meV_per_atom": 0, "band_gap_eV": 0.0, "magnetic_order": "none"}, "run_times": {"this_property": ["HSE06 single point with band energies (6 atoms, 192 k-points, bands at 12 k-points): 76 s on 16 vCPUs (AMD EPYC)."]}}